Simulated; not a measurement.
{"series": "Knocking Si, kicked with any ligands of its own, off Si(111), with one H on each top Si atom, along the normal, after a modification (H replaced by Cl)", "what_changes": "the coverage, and with it the site", "about": "These values are gathered from the members' own records, and the series may have further members that aren't given here. A pair of members is compared in the methods that have both. The methods disagree on it if two put it in opposite orders, each by more than any stated margin, and it's otherwise too close to tell if one is within that margin. Signs are counted likewise. A percentage is null where the mean size is within the margin. Agreement between methods doesn't show that they're right.", "quantities": [{"quantity": "the least kick that takes it off, in eV", "methods_and_checks": ["Molecular dynamics in r²SCAN in VASP, on few k-points, with each threshold found to within 3%. Where surfaces are compared, each has one site, chosen for its few bonds to the host, and beside a foreign atom if any is. It needn't be the easiest site. A group's atoms all get the same velocity, and the threshold for a recoil of just one of them could be quite different. A sample was searched again in other functionals. Three thresholds in r²SCAN were checked against electron-beam damage. A threshold's largest part is the energy to free an atom, which was checked by 24 elements' cohesive energies, without zero-point or spin–orbit terms. In r²SCAN those are a mean of 0.36 eV (6%) off, and the differences between elements 0.51 eV (25%), of which 94% have the right sign. The three thresholds meet the marks that were set beforehand, but those differences miss theirs, of 20%, so a comparison between elemental solids is rough."], "members": [{"member": "none: SiH from atom 45, with 3 bonds to Si", "r²SCAN": 8.51}, {"member": "1 in the cell, or 0.9 per nm²: SiCl from atom 56, with 3 bonds to Si", "r²SCAN": 9.27}, {"member": "3 in the cell, or 2.6 per nm²: SiCl from atom 56, with 3 bonds to Si", "r²SCAN": 9.15}, {"member": "6 in the cell, or 5.2 per nm²: SiCl from atom 54, with 3 bonds to Si", "r²SCAN": 8.63}, {"member": "9 in the cell, or 7.8 per nm²: SiCl from atom 54, with 3 bonds to Si", "r²SCAN": 8.32}]}, {"quantity": "the frozen removal energy, in eV", "methods_and_checks": ["In VASP, on few k-points. The energy to take the kicked atoms far away with every atom frozen, theirs and the slab's, as single points on the r²SCAN structure. The slab and the free atoms are each neutral, and each the lowest that a few starting spins led to. The other methods start from r²SCAN's electronic states, and only rVV10 has long-range dispersion. Nothing relaxes, so it's more than a desorption energy. It can't be measured."], "members": [{"member": "none: SiH from atom 45, with 3 bonds to Si", "r²SCAN": 6.95, "r²SCAN+rVV10": 7.11, "PBEsol": 6.85, "RPBE": 6.1, "HSE06": 7.1}, {"member": "1 in the cell, or 0.9 per nm²: SiCl from atom 56, with 3 bonds to Si", "r²SCAN": 6.3, "r²SCAN+rVV10": 6.54, "PBEsol": 6.13, "RPBE": 5.36, "HSE06": 6.43}, {"member": "3 in the cell, or 2.6 per nm²: SiCl from atom 56, with 3 bonds to Si", "r²SCAN": 6.29, "r²SCAN+rVV10": 6.53, "PBEsol": 6.12, "RPBE": 5.34, "HSE06": 6.41}, {"member": "6 in the cell, or 5.2 per nm²: SiCl from atom 54, with 3 bonds to Si", "r²SCAN": 6.21, "r²SCAN+rVV10": 6.48, "PBEsol": 6.03, "RPBE": 5.21, "HSE06": 6.31}, {"member": "9 in the cell, or 7.8 per nm²: SiCl from atom 54, with 3 bonds to Si", "r²SCAN": 6.14, "r²SCAN+rVV10": 6.44, "PBEsol": 5.94, "RPBE": 5.08, "HSE06": 6.22}], "agreement": {"margin": 0.1, "all methods": {"on_each_member's_sign": {"agree": 5, "disagree": 0}, "on_each_pair's_order": {"agree": 4, "disagree": 0, "too_close_to_tell": 6}}, "r²SCAN+rVV10 against r²SCAN": {"on_each_member's_sign": {"agree": 5, "disagree": 0}, "on_each_pair's_order": {"agree": 4, "disagree": 0, "too_close_to_tell": 6}, "mean_difference": 0.242, "mean_absolute_difference_as_percent_of_the_mean_size": 3.8, "mean_absolute_difference_in_changes_between_members_as_percent_of_their_mean_size": 18.1}, "PBEsol against r²SCAN": {"on_each_member's_sign": {"agree": 5, "disagree": 0}, "on_each_pair's_order": {"agree": 6, "disagree": 0, "too_close_to_tell": 4}, "mean_difference": -0.164, "mean_absolute_difference_as_percent_of_the_mean_size": 2.6, "mean_absolute_difference_in_changes_between_members_as_percent_of_their_mean_size": 12.3}, "RPBE against r²SCAN": {"on_each_member's_sign": {"agree": 5, "disagree": 0}, "on_each_pair's_order": {"agree": 6, "disagree": 0, "too_close_to_tell": 4}, "mean_difference": -0.96, "mean_absolute_difference_as_percent_of_the_mean_size": 15.1, "mean_absolute_difference_in_changes_between_members_as_percent_of_their_mean_size": 28.1}, "HSE06 against r²SCAN": {"on_each_member's_sign": {"agree": 5, "disagree": 0}, "on_each_pair's_order": {"agree": 6, "disagree": 0, "too_close_to_tell": 4}, "mean_difference": 0.116, "mean_absolute_difference_as_percent_of_the_mean_size": 1.8, "mean_absolute_difference_in_changes_between_members_as_percent_of_their_mean_size": 9.9}}}]}